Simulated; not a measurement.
{"formula": "IrSb3", "space_group": "Im-3", "property": "the band gap as a Kohn–Sham gap plus an explicit derivative discontinuity", "method": {"name": "the GLLB-SC potential, starting from the crystal as relaxed in r²SCAN", "program": "GPAW 26.7.0", "run_in": "GLLB-SC", "in_general": "Kuisma and colleagues' potential (2010) models exact exchange, and jumps when an electron is added. It runs self-consistently on the ground state's structure, in any antiferromagnetic order, without spin–orbit coupling. Against measured gaps (Tran and Blaha's list, 2017), at measured cells, ours err by 0.35 eV without bias for 29 common s–p semiconductors. They average 0.8 eV too high for 19 wide-gap insulators, and 0.9 too low for four copper(I) compounds. GPAW gives the levels and the discontinuity, and our own scripts find the band edges. Any check in JDFTx uses pseudopotentials from an atomic solver of our own, since it can't read GPAW's files."}, "values": {"band_gap_in_GLLB-SC_in_eV": 0.13, "excess_of_the_least_direct_gap_over_the_band_gap_in_GLLB-SC_in_eV": 0}, "structure": {"cell": {"a": 9.327}, "sites": [["Ir", "8c", 0.25, 0.25, 0.25], ["Sb", "24g", 0, 0.1534, 0.3397]], "relaxed_in": "r²SCAN", "starting_structure": "a measured one from the Crystallography Open Database"}, "notes_on_the_results": {"notes": ["Band gap in GLLB-SC, by GPAW, on the structure that r²SCAN gave: 0.13 eV, direct, at Γ.", "The Kohn–Sham levels lie 0.10 eV apart, and the derivative discontinuity raises the empty ones by 0.03 eV.", "Band gap in r²SCAN itself, by our DFT code in the ground state: 0.36 eV, direct, at Γ."]}, "run_times": {"this_calculation": ["GPAW, GLLB-SC ground state and band-edge search (16 atoms, 4×4×4 k-mesh): 9.4 min on 16 vCPUs (AMD EPYC)."]}}